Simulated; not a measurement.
{"formula": "HfTi3", "space_group": "Pmmn", "property": "orbital make-up of the electronic states", "method": {"name": "r²SCAN, with Löwdin's projections of the states", "program": "our DFT code", "known_error": "In our tests on 61 crystals, our DFT code and VASP agreed within 0.05 eV on a centre and 1 point on a share nine times in ten, but another choice of orbitals often changes a share by 10 to 60% of itself, and typically moves a centre by 0.1 eV, or by 0.3 for an early metal's d and 0.7 for a metal's p."}, "notes": ["Our DFT code projects the states on free atoms' orbitals, made orthogonal by Löwdin's method, and our own script averages over energy, so counts and shares are approximate.", "A shell's centre is the mean energy of the middle 80% of its filled states, over all its element's atoms, and its marks are the means around their 10% and 90% points. Its count includes its share of the bonds, so a formally empty shell has one too.", "Energies are from the Fermi level, and states are counted down to −17 eV. A shell may have gaps between its marks, so its centre is a mean and needn't be a level. Weight in a distant band can pull a mark far out, and the centre too.", "Densities of states are of both spins, and are converged to about 5%, except beside narrow peaks and in dips. Those at the Fermi level are averaged over about 0.1 eV, so beside a steep edge they take in its tail.", "The rest of the states lies in shells that aren't named, such as most elements' outer s, or in no orbital, as between the atoms. Most metals' empty p shells aren't projected on, so their neighbours' counts and shares take in part of that weight.", "These states are calculated without spin–orbit coupling, which would split Hf 5d."], "structure": {"origin_choice": 2, "cell": {"a": 4.73, "b": 6.012, "c": 5.228}, "sites": [["Hf", "2a", 0.25, 0.25, 0.1584], ["Ti", "2b", 0.25, 0.75, 0.1846], ["Ti", "4e", 0.25, 0.0039, 0.6604]], "relaxed_in": "r²SCAN", "starting_structure": "a calculated one from the Open Quantum Materials Database"}, "values": {"filled_shells": {"Hf 5d": {"electrons_per_atom": 3.3, "centre_eV": -1.73, "lower_mark_eV": -3.0, "upper_mark_eV": -0.6}, "Ti 3d": {"electrons_per_atom": 2.9, "centre_eV": -1.39, "lower_mark_eV": -2.8, "upper_mark_eV": -0.4}}, "states_at_the_fermi_level_per_eV_per_atom": 0.84, "mean_states_per_eV_per_atom_in_ranges_from_the_fermi_level": {"−1.5 to 0 eV": 1.18, "−0.3 to 0 eV": 0.73, "0 to 0.3 eV": 1.28, "0 to 1.5 eV": 1.83}, "shares_at_the_fermi_level_percent": {"Ti 3d": 78, "Hf 5d": 12, "the rest": 10}, "states_at_the_fermi_level_per_eV_per_atom_of_its_element": {"Hf 5d": 0.41, "Ti 3d": 0.87}}, "ground_state": {"method": "r²SCAN", "program": "our DFT code", "energy_above_hull_meV_per_atom": 44, "magnetic_order": "none"}, "notes_on_the_results": {"notes": ["Within 1.5 eV of the Fermi level the density of states, per eV and atom and averaged over about 0.1 eV, is highest (2.16) at +1.20 eV. Within 1.5 eV of the Fermi level it is lowest (0.71) at −0.25 eV."]}, "run_times": {"this_property": ["Our DFT code, r²SCAN single point with density of states (8 atoms, 336 k-points, 2,002-point k-mesh for the density of states): 22 s on 16 vCPUs (AMD EPYC)."]}}